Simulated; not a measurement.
{"formula": "CrGa", "space_group": "R-3m", "property": "relaxed structure and formation energy", "method": {"name": "r²SCAN", "program": "dft", "known_error": "On magnetic metals in our tests, it missed measured formation enthalpies by 0.08 eV per atom and volumes by 2% on average. Its competing phases and elements may have used one too. Put on one zero, their energies agreed within 0.13 meV per atom in nine of ten, but about one magnetic run in fifty ended in another state."}, "notes": ["A learned potential took the relaxation's first steps, and DFT finished it. No distortion of lower symmetry was looked for, except any that an order of spins or orbitals brings, so the crystal may be unstable against one.", "The hull is built from a list of measured and predicted phases of these elements, in the same method. Most of those were relaxed by a learned potential and then loosely by DFT, which in a few left the potential's cell as it was.", "In our tests the cohesive energies of 22 transition metals missed by 0.4 eV per atom on average, and a compound carries its elements' errors in proportion.", "The states at the Fermi level are averaged over about 0.1 eV.", "A label such as Cr1 counts that element's sites, in the structure's order.", "A real form can lie above another if it is made at high pressure or temperature. DFT can also misrank two forms, as r²SCAN puts rutile above anatase, and hcp Co above bcc.", "r²SCAN puts the magnetic metals Cr, Fe and Co too low in energy beside many of their compounds, so one that has been made can seem unstable, most of all where that element is among its competing phases. In our tests, the formation energies of CoSb, Co₂P, Zr₂Co, HfCo₂, FeGe, FeSi and Cr₃Si lay about 0.1 to 0.2 eV per atom above measured ones, but those of Pt's alloys with Cr or Fe (CrPt₃, FePt, FePt₃ and Fe₃Pt) lay about as far below.", "r²SCAN can give a metal moments that are too large, or that the real one lacks, and can choose the wrong order.", "r²SCAN's large moments on Cr made several metals' volumes over 5% too large in our tests."], "values": {"formation_energy_eV_per_atom": -0.067, "energy_above_hull_meV_per_atom": 59, "cohesive_energy_eV_per_atom": 3.23, "band_gap_eV": 0.0, "states_at_fermi_level_per_eV_per_atom": 0.34, "unenhanced_sommerfeld_coefficient_mJ_per_K2_per_mol_of_atoms": 0.79, "density_g_per_cm3": 6.78, "volume_Å3_per_atom": 14.91, "magnetic_order": "ferrimagnetic", "kind_of_order_is_decided_in_this_method": true, "net_moment_μB_per_formula_unit": 0.09, "dimensions_of_bonding": 3, "is_polar": false, "nearest_neighbours_Å": {"Cr–Ga": 2.58, "Cr–Cr": 2.62}, "neighbours": {"Cr1": "6 Cr at 2.62 Å and 6 Ga at 2.66 Å [icosahedron]", "Cr2": "6 Ga at 2.58 to 2.78 Å and 6 Cr at 2.62 to 2.90 Å [distorted icosahedron]", "Cr3": "7 Ga at 2.58 to 2.76 Å and 5 Cr (2 at 2.71, 1 at 2.78 and 2 at 2.96 Å)", "Ga1": "12 Cr (6 at 2.58 and 6 at 2.76 Å) [icosahedron]", "Ga2": "6 Cr (2 at 2.63, 2 at 2.66 and 2 at 2.70 Å) and 7 Ga at 2.87 to 3.27 Å", "Ga3": "6 Cr at 2.58 to 2.78 Å and 7 Ga at 2.73 to 3.27 Å"}, "lowest_mixture_of_other_formulas": [{"formula": "Cr2Ga", "space_group": "I4/mmm", "share_of_atoms": 0.643, "formation_energy_eV_per_atom": -0.077, "structure_is_by_analogy": true}, {"formula": "CrGa4", "space_group": "Im-3m", "share_of_atoms": 0.357, "formation_energy_eV_per_atom": -0.105, "structure_is_from": "the Materials Project"}], "energy_above_that_mixture_meV_per_atom": 21}, "measured": ["Measured: volume 13.78 Å³/atom (diffraction)."], "structure": {"cell": {"a": 12.985, "c": 7.963}, "sites": [["Cr", "3a", 0, 0, 0], ["Cr", "18h", 0.0744, 0.9256, 0.2527], ["Cr", "18h", 0.1196, 0.8804, 0.5779], ["Ga", "3b", 0, 0, 0.5], ["Ga", "18f", 0.3814, 0, 0], ["Ga", "18h", 0.115, 0.885, 0.9229]], "relaxed_in": "r²SCAN", "before_relaxation": {"source": "a calculated one from the Materials Project", "space_group": "R-3m", "cell": {"a": 12.712, "c": 7.842}, "sites": [["Cr", "3a", 0, 0, 0], ["Cr", "18h", 0.0722, 0.9278, 0.2509], ["Cr", "18h", 0.1146, 0.8854, 0.5834], ["Ga", "3b", 0, 0, 0.5], ["Ga", "18f", 0.3852, 0, 0], ["Ga", "18h", 0.1171, 0.8829, 0.9258]]}}, "notes_on_the_results": {"notes": ["The formation energy is relative to antiferromagnetic bcc Cr and α-Ga.", "The crystal lies 59 meV per atom above another structure of this formula, one built by analogy with a form of MnGa, in space group P4/mmm. That structure has a formation energy of −0.126 eV per atom and 14.7 Å³ per atom, and is listed with 2 atoms in its primitive cell. On its own mesh of k-points, that structure's gap is zero in r²SCAN.", "The relaxed crystal is itself among the listed phases, one from the Materials Project, and the Materials Project or the COD lists a sample in its space group."]}, "run_times": {"relaxation_and_ground_state": ["The learned potential PET-OMat, first guess at the structure, which DFT may not use (26 atoms): 11 s on 4 vCPUs (AMD EPYC).", "r²SCAN single point, 5 runs (spin-polarised): from 39 s (26 atoms, 5×5×5 k-mesh, light settings) to 14 min (52 atoms, 54 k-points, light settings) on 16 vCPUs (AMD EPYC), summing to 24 min.", "r²SCAN single point, 2 runs (26 atoms, 5×5×5 k-mesh, spin-polarised, light settings): 4.6 to 7.9 min each on 32 vCPUs (AMD EPYC).", "r²SCAN relaxation, 2 runs (26 atoms, 5×5×5 k-mesh, spin-polarised): 37 s (7 steps) and 3.1 min (8 steps) on 16 vCPUs (AMD EPYC).", "r²SCAN single point, 60 runs (spin-polarised): from 14 s (26 atoms, 5×5×5 k-mesh, light settings) to 2.1 min (26 atoms, 240 k-points) on 16 vCPUs (AMD EPYC), summing to 47 min.", "r²SCAN single point, with its SCF unconverged (26 atoms, 5×5×5 k-mesh, spin-polarised, light settings): 11 min on 16 vCPUs (AMD EPYC).", "r²SCAN single point with band energies (26 atoms, 256 k-points, bands at 85 k-points, spin-polarised): 65 s on 16 vCPUs (AMD EPYC).", "Together these used 30 vCPU-hours."]}}